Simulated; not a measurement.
{"formula": "EuPt2", "space_group": "Fd-3m", "property": "surface energy and work function", "of": {"face": "(1 1 0)", "termination": "half a plane of Pt, with EuPt at 1.37 Å beneath it as cut"}, "method": {"name": "r²SCAN on a slab", "program": "dft", "known_error": "In our r²SCAN tests on four faces of Fe and Ni, work functions were 0.25 to 1.0 eV too low, and Fe's mean surface energy matched measurement; other magnets' are untested."}, "notes": ["The slab was started in the crystal's magnetic order, and no other was tried at the face.", "The surface stress is rough: in our test on one face of a metal, it went from 0.8 to 1.9 N/m with the mesh and the thickness.", "The moments are sizes, for each element's outermost atoms, however deep those lie. Each is within a sphere whose radius is about 0.4 of its atom's shortest bond, so a change in that bond at the face changes the value by that alone.", "The cut leaves half of one plane on each side, and a face that ends in a whole plane can have very different values.", "The cut breaks 33.0 Eu–Pt (3.21 Å), 14.1 Pt–Pt (2.74 Å) and 4.7 Eu–Eu (3.35 Å) bonds per nm², for the two new faces together.", "The slab is bare and stoichiometric. A learned potential (PET-OMat) chose its cut and starting positions, from which r²SCAN relaxed it. A reconstruction may have been missed, and no other thickness was tried.", "The values leave out spin–orbit coupling.", "The remaining notes are on the crystal's structure and ground state.", "r²SCAN puts Eu's filled 4f levels too high, which narrows the gap of a compound of divalent Eu or closes it, and its volume can be 5% too small.", "r²SCAN can choose the wrong magnetic order in a metal."], "caution": "The crystal's structure or ground state is in some doubt; see the notes after the results.", "values": {"surface_energy_J_per_m2": 1.49, "work_function_eV": 3.85, "tensile_surface_stress_averaged_over_directions_N_per_m": 0.8, "outer_atoms_move_out_from_slab_middle_A": {"Pt": -0.25}, "moment_within_spheres_of_topmost_atoms_μB": {"Eu": 6.79}, "their_moment_within_spheres_in_the_crystal_μB": {"Eu": 6.82}}, "structure": {"origin_choice": 2, "cell": {"a": 7.744}, "sites": [["Eu", "8a", 0.125, 0.125, 0.125], ["Pt", "16d", 0.5, 0.5, 0.5]], "relaxed_in": "r²SCAN", "starting_structure": "a measured one from the Crystallography Open Database", "slab": {"atoms": 24, "thickness_A": 11.0, "surface_cell": {"a": 5.48, "b": 7.74, "gamma": 90.0}}}, "ground_state": {"method": "r²SCAN", "program": "dft", "energy_above_hull_meV_per_atom": 0, "magnetic_order": "ferromagnetic"}, "notes_on_the_results": {"notes": ["Another cut of this face gives 1.57 J/m², as the mean of its two sides.", "The remaining notes are on the crystal's structure and ground state.", "Spin–orbit coupling takes the ground state's density of states at the Fermi level from 1.00 to 1.24 per eV per atom. So large a change may come from a sharp peak, and is then unreliable."]}, "run_times": {"this_property": ["The learned potential PET-OMat, first guess at the structure, which DFT may not use (6 atoms): 11 s on 4 vCPUs (Intel Xeon).", "The learned potential PET-OMat, screening and relaxations of candidate slabs, 3 runs (at most 96 atoms): from 26 s (1 face) to 90 s (7 faces) on 16 vCPUs, summing to 2.7 min.", "r²SCAN relaxation in a fixed cell, 7 runs (spin-polarised, cell with vacuum): from 58 s (18 atoms, 49 k-points, 4 steps) to 2.7 min (36 atoms, 28 k-points, 5 steps) on 16 vCPUs (AMD EPYC), summing to 11 min.", "r²SCAN single point, 10 runs (spin-polarised): from 55 s (12 atoms, 833 k-points) to 3.0 min (36 atoms, 60 k-points, cell with vacuum) on 16 vCPUs, summing to 18 min.", "r²SCAN single point, 3 runs (6 atoms, spin-polarised): from 1.9 min (1,500 k-points) to 3.5 min (1,680 k-points) on 4 vCPUs (AMD EPYC), summing to 7.5 min.", "Together these used 9.0 vCPU-hours.", "These runs were for 7 cuts of its faces together."]}}